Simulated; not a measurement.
{"formula": "VPd4Zn", "space_group": "P4/mmm", "property": "magnetic ground state among collinear orders", "method": {"name": "r²SCAN", "program": "dft", "known_error": "On metals of V to Ni other than oxides and halides in our tests, it told rightly whether a magnet has a net moment or is an antiferromagnet in 82 of 96, made strong magnets' net moments 14% too large on average, and gave moments to 13 of 22 that have no magnetic order. Its competing phases and elements may have used any of our builds. Put on one zero, their energies agreed within 0.13 meV per atom in nine of ten, but about one magnetic run in fifty ended in another state."}, "notes": ["The moments are spins alone, and a site's is that within a sphere whose radius is about 0.4 of its atom's shortest bond.", "Plain r²SCAN's moments in the antiferromagnetic metals that we tested were about right where the measured ones are large, but 1 to 2 μB too high where those are about 2 μB or less. Plain r²SCAN also gives moments, small or large, to many metals that have no magnetic order."], "caution": "Some of these results are doubtful; see the notes after them.", "structure": {"cell": {"a": 2.81, "c": 10.966}, "sites": [["V", "1a", 0, 0, 0], ["Pd", "2g", 0, 0, 0.3476], ["Pd", "2h", 0.5, 0.5, 0.1632], ["Zn", "1d", 0.5, 0.5, 0.5]], "relaxed_in": "r²SCAN", "starting_structure": "a calculated one from the Alexandria database"}, "values": {"magnetic_order": "antiferromagnetic", "kind_of_order_is_decided_in_this_method": true, "net_moment_μB_per_formula_unit": 0.0, "site_moments_μB": {"V": [1.69, -1.69]}, "list_of_orders": [{"order": "the ground state's order (spins opposed in half of the V–V pairs at 2.82 Å, all at 3.99 Å and none at 10.86 Å)", "energy_meV_per_magnetic_atom": -30}, {"order": "spins opposed in half of the V–V pairs at 2.82 Å, all at 3.99 Å and half at 10.86 Å", "energy_meV_per_magnetic_atom": -30}, {"order": "spins opposed in half of the V–V pairs at 2.82 Å, all at 3.99 Å and all at 10.86 Å", "energy_meV_per_magnetic_atom": -18.3}, {"order": "spins opposed in half of the V–V pairs at 2.82 Å, half at 3.99 Å and none at 10.86 Å", "energy_meV_per_magnetic_atom": -7.7}, {"order": "parallel spins", "energy_meV_per_magnetic_atom": 0}, {"order": "spins opposed in all of the V–V pairs at 2.82 Å, none at 3.99 Å and none at 10.86 Å", "energy_meV_per_magnetic_atom": 9.2}]}, "ground_state": {"method": "r²SCAN", "program": "dft", "energy_above_hull_meV_per_atom": 37}, "notes_on_the_results": {"notes": ["By their coarse meshes of k-points, the list's energies can be several meV off.", "Spins are opposed in half of the V–V pairs at 2.81 Å and in all at 3.97 Å. The spins form alternating (100) layers, 2.8 Å apart.", "This is the lowest state found from ten collinear starts. The list's distances and energies, per V, are from rougher runs with fewer k-points, on the structure relaxed from parallel spins. With the two compared states relaxed and with the full k-points, this state lies 45 meV per V below parallel spins. The list leaves out further states, from +2.3 up.", "In its magnetic order, a distortion strains the crystal by up to 0.5%, which is averaged out in the structure that is given."]}}